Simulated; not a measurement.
{"property": "formation energy and charge levels of a defect in a 2D semiconductor or insulator", "host": "monolayer GeSe (puckered)", "formula": "GeSe", "defect": "a vacancy on a site of Se beside a vacancy on a site of Se in the same plane of atoms", "symbol": "v_Se–v_Se", "series": ["Atoms on a site of Se, beside a vacancy on a site of Se in the same plane of atoms, in monolayer GeSe, with what is put in changing", "Monolayers with a vacancy on the site of an anion beside a vacancy on the site of an anion in the same plane of atoms, with the host changing"], "method": "Plane-wave PAW DFT in our DFT code, on a free-standing monolayer that repeats only in its plane, with no symmetry and no vibrations. r²SCAN+rVV10 made 109 rough relaxations in a cell of 48 sites at one k-point, from different sites, remade bonds, random moves and net spins, and from the lowest neutral shapes among 120 relaxations in the learned potential PET-MAD and in another. r²SCAN+rVV10 relaxed the lowest few at each charge in the main cell of 100 sites at Γ, and HSE06, which has no dispersion here, relaxed the lowest few of those, and each charge's shape at the next. r²SCAN+rVV10 also tried HSE06's lowest. rev-vdW-DF2 relaxed only r²SCAN+rVV10's lowest, or failing that HSE06's. Each of these three functionals has its own lattice, which is held. Forces were brought under 0.025 eV/Å. The charges from −2 to +2 were tried. The screened hybrid is a single point on HSE06's structure. It is r²SCAN with a share of exact exchange that follows the sheet's calculated screening, from 8% at short range to 100% at long range. Spin–orbit coupling is only in the values that name it, which are single points with any moment along the normal. Each listed charge's lowest state in the main cell was tested by our DFT code's search for lower electronic states. A charged cell is corrected to a lone defect by our own form of the dielectric-slab correction (after Komsa and others, Phys. Rev. X 4, 031044), with r²SCAN+rVV10's static polarisabilities and the far atoms' potentials.", "lab_check_and_known_error": "This kind missed its lab check for levels, sites and ionisation energies, and passed it for the type of doping. The levels were measured by tunnelling in Mo and W dichalcogenides on substrates, while these sheets are free, and are themselves uncertain by 0.1 to 0.35 eV. With spin–orbit shifts added, HSE06's one-electron levels missed 21 measured depths by 0.30 eV on average (14% of the gap, against a mark of 10%), mostly by being shallower, and ordered 87% of clearly different pairs rightly. Its charge transition levels missed 12 by 0.29 eV (15%), the screened hybrid's by 0.27 (14%), and both ordered only 55% rightly. HSE06 had the measured type of doping in 24 of 26 cases, and the site, shape or spin in 10 of 14, some of them measured on thicker crystals, and two hosts' ionisation energies missed by 3% on average. Before doubtful measurements were set aside those were 25 of 29, 10 of 15 and, for three hosts, 6%. No formation energy was checked against a measurement. In r²SCAN+rVV10, and mostly in Mo and W dichalcogenides, a cell about twice as large moved formation energies and levels by 0.02 eV on average (under 1% of the mean energy or gap), though a shallow carrier's can move by 0.2. In that functional VASP repeated 49 formation energies to 0.02 eV on average (0.7% of their mean size), and 99 levels to under 0.01 eV (0.3% of the gap). In 59 cases from across this kind, a search with three times the starts found an HSE06 state that was over 0.1 eV lower (4% of a typical gap) at 10 of 195 charges, by up to 0.85 eV, though at none in a Mo or W dichalcogenide.", "definitions": "A defect counts as named while its guests stay near their sites and no other atom leaves its own by most of a bond. Other defects of the same atoms, such as swaps, weren't searched in full. Charge transition levels are thermodynamic, between the lowest shapes and spins found at each charge, and include the weakly screened energy of charging a sheet in vacuum. Of the band gaps, only the screened hybrid's and G₀W₀'s have that energy too, so a level just beyond another method's edge (a negative depth) can be inside a free sheet's gap. The screened hybrid's depths can be a few tenths of an eV too large, as its gap is mostly wider than G₀W₀'s and lacks spin–orbit coupling. A substrate or a dielectric would narrow the gap, and make donors and acceptors shallower. A carrier spreads over the cell if its mean weight on the outer half of the atoms is over 60% of that on all. A charge that is only such a carrier isn't counted, and a method that doesn't hold a charge has no value for its levels. A defect that is positive at mid-gap acts as a donor, and one that is negative as an acceptor, while a neutral one may still be a deep trap. There two charges are given where a level lies within 0.1 eV, and a neutral defect's spread carrier counts as given up. The screening length is 2π times the in-plane polarisability. One-electron levels are Kohn–Sham eigenvalues above that method's valence band, aligned by the far atoms with no charge correction. They're among the ten bands on either side of the last filled one, less those that spread over the cell. Without spin or spin–orbit coupling each holds two electrons. HSE06's solid reservoirs have r²SCAN+rVV10's cells, which are scaled to its own minimum unless they hold layers, chains or molecules. In a limit that is rich in one of the host's elements, the monolayer sets the other's, and no further compound is considered. A method in which the monolayer is unstable against its elements has no such limits. Heights count from the bent sheet, and nearest atoms are in Å from the defect's middle, with z along the normal. Moments are Hirshfeld's. A small v is a vacancy.", "notes": ["In HSE06 and r²SCAN+rVV10 neutral v_Se–v_Se is metastable, since the same atoms are lower as another defect, which is described at the end. No barrier between them was calculated, and no other neutral value is of that form.", "v_Se–v_Se(+2) ended with another shape in rev-vdW-DF2 than it started with.", "v_Se–v_Se(-1) ended with another shape in rev-vdW-DF2 than it started with.", "v_Se–v_Se(-2) ended with another shape in rev-vdW-DF2 than it started with.", "In the screened hybrid the charge +2 is stable over less than 0.15 eV, which is within the method's error.", "In HSE06 the charge +1 is stable over less than 0.15 eV, which is within the method's error.", "In HSE06 the charge -1 is stable over less than 0.15 eV, which is within the method's error."], "host_values": {"lattice_constants_Å": {"HSE06": [3.798, 4.605], "r²SCAN+rVV10": [3.765, 4.633], "rev-vdW-DF2": [3.96, 4.285]}, "bonds_in_HSE06_Å": {"Ge–Se": [2.52, 2.57]}, "band_gap_eV": {"HSE06": 1.91, "screened hybrid": 2.65, "r²SCAN+rVV10": 1.61, "rev-vdW-DF2": 1.19, "r²SCAN+rVV10 with spin–orbit coupling": 1.57, "G₀W₀ from r²SCAN, on HSE06's structure": 2.65}, "valence_band_from_the_vacuum_eV": {"HSE06": -5.12, "screened hybrid": -5.51, "r²SCAN+rVV10": -4.99, "rev-vdW-DF2": -4.71, "r²SCAN+rVV10 with spin–orbit coupling": -4.97}, "static_screening_length_in_r²SCAN+rVV10_Å": 46.0, "carriers_trapped_by_the_perfect_sheet": {"about": "In the same cells and methods, the sheet with no defect was searched for a pair of holes or of electrons that traps itself, from joined atoms and broken bonds, and in HSE06 for a single carrier, from a few distortions. A positive depth means that they are lower trapped than in the band, and a negative one that the state is metastable. No barrier to trapping was calculated, and none of this was checked against a measurement.", "states": [{"carriers": "an electron", "structure_in_HSE06": "No bond is made or broken. The largest moment is 0.23 μB, on Ge.", "transition": "(0/-1)", "below_the_conduction_band_eV": {"HSE06": -0.34, "screened hybrid": 0.04}}, {"carriers": "two electrons", "structure_in_HSE06": "Of the host's atoms, these have drawn together: Ge–Ge from 3.94 to 2.61 Å, Ge–Se from 3.45 to 2.61 Å and Ge–Se from 3.45 to 2.74 Å. Of the host's atoms, these have drawn apart: Ge–Se from 2.57 to 3.12 Å, Ge–Se from 2.57 to 3.16 Å and Ge–Se from 2.57 to 3.47 Å. The sheet bends by 0.3 Å across the cell.", "transition": "(0/-2)", "below_the_conduction_band_eV": {"HSE06": -0.17, "screened hybrid": 0.22, "r²SCAN+rVV10": -0.33}}]}, "formation_energy_eV_per_formula_unit": {"HSE06": -0.36, "r²SCAN+rVV10": -0.17, "rev-vdW-DF2": -0.29}}, "formation_energy_when_neutral_eV": {"caution": "Some of these results are doubtful; see the notes after them.", "from solid Se (P3_121)": {"HSE06": 3.28, "r²SCAN+rVV10": 3.34, "rev-vdW-DF2": 3.4}, "Ge-rich": {"HSE06": 2.56, "r²SCAN+rVV10": 3.0, "rev-vdW-DF2": 2.82}, "Se-rich": {"HSE06": 3.28, "r²SCAN+rVV10": 3.34, "rev-vdW-DF2": 3.4}, "notes_on_the_results": {"caution": ["At the charge 0 the same atoms were 0.3 eV lower as another defect, in HSE06, which isn't counted."]}}, "energy_to_part_it_into_its_two_neutral_defects_eV": {"HSE06": 0.69, "r²SCAN+rVV10": 0.54, "rev-vdW-DF2": 0.62}, "charge_with_the_Fermi_level_at_mid_gap": {"HSE06": "0", "screened hybrid": "0", "r²SCAN+rVV10": "0", "rev-vdW-DF2": "0"}, "charges_stable_within_the_gap": {"HSE06": [1, 0, -1, -2], "screened hybrid": [2, 1, 0, -1, -2]}, "charge_transition_levels": [{"transition": "(+2/+1)", "from_the_vacuum_eV": {"HSE06": -5.39, "screened hybrid": -5.51, "r²SCAN+rVV10": -5.48, "rev-vdW-DF2": -5.2, "r²SCAN+rVV10 with spin–orbit coupling": -5.48}, "above_the_valence_band_eV": {"HSE06": -0.27, "screened hybrid": 0.01, "r²SCAN+rVV10": -0.49, "rev-vdW-DF2": -0.49, "r²SCAN+rVV10 with spin–orbit coupling": -0.51}, "below_the_conduction_band_eV": {"HSE06": 2.18, "screened hybrid": 2.65, "r²SCAN+rVV10": 2.1, "rev-vdW-DF2": 1.68, "r²SCAN+rVV10 with spin–orbit coupling": 2.08}}, {"transition": "(+1/0)", "caution": "Some of these results are doubtful; see the notes after them.", "from_the_vacuum_eV": {"HSE06": -5.0, "screened hybrid": -5.04, "r²SCAN+rVV10": -4.97, "rev-vdW-DF2": -4.89, "r²SCAN+rVV10 with spin–orbit coupling": -4.97}, "above_the_valence_band_eV": {"HSE06": 0.11, "screened hybrid": 0.48, "r²SCAN+rVV10": 0.02, "rev-vdW-DF2": -0.18, "r²SCAN+rVV10 with spin–orbit coupling": 0.0}, "below_the_conduction_band_eV": {"HSE06": 1.8, "screened hybrid": 2.18, "r²SCAN+rVV10": 1.59, "rev-vdW-DF2": 1.36, "r²SCAN+rVV10 with spin–orbit coupling": 1.57}, "notes_on_the_results": {"caution": ["At the charge 0 the same atoms were 0.3 eV lower as another defect, in HSE06, which isn't counted."]}}, {"transition": "(0/-1)", "caution": "Some of these results are doubtful; see the notes after them.", "from_the_vacuum_eV": {"HSE06": -3.58, "screened hybrid": -3.71, "r²SCAN+rVV10": -3.74, "rev-vdW-DF2": -3.77, "r²SCAN+rVV10 with spin–orbit coupling": -3.74}, "above_the_valence_band_eV": {"HSE06": 1.54, "screened hybrid": 1.81, "r²SCAN+rVV10": 1.25, "rev-vdW-DF2": 0.95, "r²SCAN+rVV10 with spin–orbit coupling": 1.23}, "below_the_conduction_band_eV": {"HSE06": 0.37, "screened hybrid": 0.85, "r²SCAN+rVV10": 0.36, "rev-vdW-DF2": 0.24, "r²SCAN+rVV10 with spin–orbit coupling": 0.34}, "notes_on_the_results": {"caution": ["At the charge 0 the same atoms were 0.3 eV lower as another defect, in HSE06, which isn't counted."]}}, {"transition": "(-1/-2)", "from_the_vacuum_eV": {"HSE06": -3.45, "screened hybrid": -3.47, "r²SCAN+rVV10": -3.45, "rev-vdW-DF2": -3.59, "r²SCAN+rVV10 with spin–orbit coupling": -3.45}, "above_the_valence_band_eV": {"HSE06": 1.66, "screened hybrid": 2.05, "r²SCAN+rVV10": 1.54, "rev-vdW-DF2": 1.12, "r²SCAN+rVV10 with spin–orbit coupling": 1.52}, "below_the_conduction_band_eV": {"HSE06": 0.25, "screened hybrid": 0.61, "r²SCAN+rVV10": 0.07, "rev-vdW-DF2": 0.06, "r²SCAN+rVV10 with spin–orbit coupling": 0.05}}], "agreement_of_the_methods": "HSE06, r²SCAN+rVV10 and rev-vdW-DF2 agree on the sign of the formation energy from the elements, and span 0.12 eV, or 4% of the largest. HSE06, screened hybrid, r²SCAN+rVV10 and rev-vdW-DF2 agree on its charge at mid-gap. From the vacuum, the 4 functionals' (+2/+1) levels span 0.31 eV, or 16% of HSE06's gap. From the vacuum, the 4 functionals' (+1/0) levels span 0.15 eV, or 8% of HSE06's gap. From the vacuum, the 4 functionals' (0/-1) levels span 0.19 eV, or 10% of HSE06's gap. From the vacuum, the 4 functionals' (-1/-2) levels span 0.14 eV, or 7% of HSE06's gap.", "states": [{"charge": 2, "method": "HSE06", "net_spin_μB": 0, "structure": "One Ge lies 0.93 Å inwards and 1.14 Å sideways from a site of Se, with 2 Se at 2.43 and 2.48 Å and 2 Ge at 2.53 and 2.64 Å. One Ge lies 0.67 Å inwards and 0.89 Å sideways from a site of Ge, with 2 Se at 2.49 and 2.59 Å and 1 Ge at 2.53 Å. One Se lies 0.75 Å inwards and 0.94 Å sideways from a site of Se, with 3 Ge at 2.43, 2.59 and 2.62 Å. One Ge lies 0.90 Å inwards and 0.74 Å sideways from a site of Se, with 2 Se at 2.46 and 2.54 Å and 2 Ge at 2.48 and 2.53 Å. A site of Ge is empty. A site of Ge is empty. The sheet bends by 0.4 Å across the cell.", "Bader_charges_e": ["Ge +0.56", "Ge +0.50", "Se -0.64", "Ge +0.30"], "one_electron_levels_in_the_gap_eV": {"HSE06": ["1.27: empty, 61% on Ge, 39% on Se", "1.70: empty, 70% on Ge, 30% on Se"], "r²SCAN+rVV10 with spin–orbit coupling": ["0.80 (×2): empty", "1.27 (×2): empty"]}, "charge_correction_eV": 2.23, "nearest_atoms": ["Ge -2.65 -0.31 0.11", "Ge 0.15 1.35 0.63", "Se -0.37 -0.96 -0.42", "Ge 2.62 0.82 0.49", "Se 3.56 -1.15 -0.64", "Ge -3.58 1.98 1.03", "Ge 4.12 2.27 1.83", "Se -3.83 -1.74 -1.54", "Se 0.11 2.77 -1.42", "Ge -3.69 -2.49 0.86", "Se 3.74 2.70 -0.80", "Ge -0.12 -2.41 1.75", "Se -5.65 0.48 1.04", "Se -3.69 2.71 -1.34", "Se -1.83 4.98 1.04", "Ge 3.75 -2.27 1.66", "Ge 1.89 -4.60 -1.26", "Se 1.88 5.08 1.23", "Ge -1.82 -4.74 -1.43", "Ge 5.77 0.19 -0.96", "Se 6.00 0.66 1.52", "Ge -5.83 -0.02 -1.44", "Se 1.82 -3.94 1.22", "Se -1.88 -4.13 1.07", "Ge 1.96 4.51 -1.21"], "next_states_found": [{"higher_by_eV": {"HSE06": 0.15}, "net_spin_μB": 0, "structure": "One Ge lies 0.25 Å inwards and 1.20 Å sideways from a site of Ge, with 2 Se at 2.55 and 2.63 Å and 1 Ge at 2.83 Å. One Se lies 1.08 Å inwards and 0.98 Å sideways from a site of Se, with 3 Ge at 2.46, 2.61 and 2.63 Å. From it, that site's other neighbours are 1 Ge at 3.10 Å. One Ge lies 0.75 Å inwards and 0.99 Å sideways from a site of Se, with 2 Se at 2.46 and 2.49 Å and 2 Ge at 2.54 and 2.68 Å. A site of Se is empty, and around it Ge–Ge is 3.09 Å, against 3.94 Å in the perfect sheet. A site of Ge is empty. Of the host's atoms, these have drawn together: Ge–Se from 3.45 to 2.65 Å."}]}, {"charge": 1, "method": "HSE06", "net_spin_μB": 1, "structure": "One Ge lies 0.86 Å inwards and 1.11 Å sideways from a site of Se, with 2 Se at 2.44 and 2.48 Å and 2 Ge at 2.65 and 2.71 Å. One Ge lies 0.80 Å inwards and 1.00 Å sideways from a site of Ge, with 2 Se at 2.49 and 2.57 Å and 1 Ge at 2.52 Å. One Ge lies 0.95 Å inwards and 0.80 Å sideways from a site of Se, with 2 Se at 2.46 and 2.54 Å and 2 Ge at 2.48 and 2.52 Å. A site of Ge is empty, and around it Se–Se is 3.71 Å, against 3.80 Å in the perfect sheet. A site of Ge is empty, and around it Se–Se is 3.97 Å, against 3.80 Å in the perfect sheet. The sheet bends by 0.3 Å across the cell.", "largest_moments_μB": ["Ge 0.31", "Se 0.14", "Ge 0.11", "Ge 0.08"], "Bader_charges_e": ["Ge +0.40", "Ge +0.50", "Ge +0.29"], "one_electron_levels_in_the_gap_eV": {"HSE06": ["0.18: up, filled, 58% on Ge, 42% on Se", "1.72: up, empty, 70% on Ge, 30% on Se", "0.92: down, empty, 65% on Ge, 35% on Se", "1.73: down, empty, 70% on Ge, 30% on Se"], "r²SCAN+rVV10 with spin–orbit coupling": ["0.14: filled", "0.63: empty", "1.31 (×2): empty"]}, "charge_correction_eV": 0.54, "nearest_atoms": ["Ge -2.55 -1.02 0.33", "Ge 0.12 0.65 0.53", "Ge 2.61 0.22 0.43", "Se -0.39 -1.57 -0.66", "Se 3.58 -1.76 -0.65", "Ge -3.52 1.35 1.02", "Se -3.96 -2.46 -1.10", "Ge 4.08 1.68 1.80", "Se 0.07 2.19 -1.44", "Se 3.72 2.11 -0.84", "Ge -3.91 -3.10 1.40", "Ge -0.22 -2.84 1.60", "Se -3.76 2.13 -1.33", "Se -1.88 4.41 1.04", "Se -5.65 -0.06 1.18", "Ge 3.70 -2.86 1.67", "Se 1.83 4.49 1.20", "Ge 5.79 -0.43 -0.92", "Se 5.98 0.09 1.55", "Ge -5.84 -0.73 -1.24", "Se -1.94 -4.67 1.24"], "next_states_found": [{"higher_by_eV": {"HSE06": 0.06}, "net_spin_μB": 1, "structure": "One Ge lies 0.78 Å inwards and 1.20 Å sideways from a site of Ge, with 2 Se at 2.52 and 2.56 Å and 1 Ge at 2.54 Å. One Ge lies 0.98 Å inwards and 0.77 Å sideways from a site of Se, with 2 Se at 2.46 and 2.55 Å and 2 Ge at 2.49 and 2.54 Å. One Ge lies 0.74 Å inwards and 0.82 Å sideways from a site of Ge, with 2 Se at 2.48 and 2.54 Å and 1 Ge at 2.70 Å. A site of Se is empty. A site of Ge is empty, and around it Se–Se is 3.89 Å, against 3.80 Å in the perfect sheet. The sheet bends by 0.4 Å across the cell."}]}, {"charge": 0, "method": "HSE06", "net_spin_μB": 0, "structure": "One Ge lies 0.87 Å inwards and 1.05 Å sideways from a site of Se, with 2 Se at 2.45 and 2.48 Å and 2 Ge at 2.58 Å. One Ge lies 0.92 Å inwards and 1.04 Å sideways from a site of Ge, with 2 Se at 2.50 and 2.52 Å and 1 Ge at 2.53 Å. One Se lies 0.09 Å inwards and 1.10 Å sideways from a site of Se, with 3 Ge at 2.45, 2.52 and 2.60 Å. One Ge lies 0.98 Å inwards and 0.74 Å sideways from a site of Se, with 2 Se at 2.44 and 2.58 Å and 2 Ge at 2.49 and 2.53 Å. A site of Ge is empty. A site of Ge is empty. Of the host's atoms, these have drawn apart: Ge–Se from 2.57 to 3.55 Å. The sheet bends by 0.4 Å across the cell.", "Bader_charges_e": ["Ge +0.26", "Ge +0.48", "Se -0.65", "Ge +0.30"], "one_electron_levels_in_the_gap_eV": {"HSE06": ["1.76: empty, 71% on Ge, 28% on Se"], "r²SCAN+rVV10 with spin–orbit coupling": ["0.03 (×2): filled", "1.35 (×2): empty"]}, "nearest_atoms": ["Ge -2.49 -0.78 0.32", "Ge 0.16 0.77 0.42", "Se -0.45 -1.24 -0.96", "Ge 2.64 0.28 0.46", "Ge -3.48 1.52 0.94", "Se 3.62 -1.71 -0.56", "Se -3.97 -2.33 -0.93", "Ge 4.10 1.79 1.80", "Se 0.12 2.42 -1.45", "Ge -0.66 -2.18 1.44", "Se 3.76 2.23 -0.82", "Ge -3.99 -3.00 1.53", "Ge -1.87 -5.00 -1.21", "Ge 1.97 -4.98 -1.02", "Se -1.84 4.61 1.03", "Se -5.64 0.16 1.16", "Se 1.89 4.66 1.21", "Se -3.74 2.39 -1.40", "Ge 5.79 -0.36 -0.89", "Se 6.02 0.22 1.56", "Ge 3.75 -2.97 1.76", "Ge -5.80 -0.60 -1.23", "Se -1.91 -4.39 1.26"], "next_states_found": [{"higher_by_eV": {"HSE06": 0.31}, "net_spin_μB": 0, "structure": "One Ge lies 0.57 Å inwards and 0.98 Å sideways from a site of Se, with 2 Se at 2.49 and 2.54 Å and 2 Ge at 2.65 Å. One Ge lies 0.28 Å inwards and 1.31 Å sideways from a site of Se, with 2 Se at 2.54 and 2.58 Å and 2 Ge at 2.78 and 2.88 Å. One Se lies 0.58 Å inwards and 1.03 Å sideways from a site of Se, with 4 Ge at 2.54, 2.58 (×2) and 2.87 Å. A site of Ge is empty. A site of Ge is empty. Around a taken site of Se, Ge–Ge has closed from 3.94 to 3.10 Å. Of the host's atoms, these have drawn apart: Ge–Se from 2.57 to 3.20 Å. The sheet bends by 0.3 Å across the cell."}]}, {"charge": -1, "method": "HSE06", "net_spin_μB": 1, "structure": "One Ge lies 0.35 Å inwards and 0.61 Å sideways from a site of Se, with 3 Ge at 2.52 and 2.54 (×2) Å and 1 Se at 2.55 Å. One Ge lies 0.74 Å inwards and 1.37 Å sideways from a site of Ge, with 1 Ge at 2.52 Å and 2 Se at 2.55 Å. A site of Ge is empty, and around it Se–Se is 3.82 Å, against 3.80 Å in the perfect sheet. A site of Se is empty, and around it Ge–Ge is 2.71 Å, against 3.94 Å in the perfect sheet. Of the host's atoms, these have drawn together: Ge–Ge from 3.94 to 2.71 Å. Of the host's atoms, these have drawn apart: Ge–Se from 2.57 to 3.28 Å. The sheet bends by 0.4 Å across the cell.", "largest_moments_μB": ["Ge 0.45", "Ge 0.21"], "Bader_charges_e": ["Ge -0.06", "Ge +0.42"], "one_electron_levels_in_the_gap_eV": {"HSE06": ["0.18: up, filled, 75% on Ge, 25% on Se", "0.27: up, filled, 59% on Ge, 41% on Se", "0.08: down, filled, 68% on Ge, 32% on Se", "0.28: down, filled, 59% on Ge, 41% on Se", "1.12: down, empty, 80% on Ge, 20% on Se"], "r²SCAN+rVV10 with spin–orbit coupling": ["0.09: filled", "0.19: filled", "0.28 (×2): filled", "0.79: empty"]}, "charge_correction_eV": 0.59, "nearest_atoms": ["Ge -1.89 -0.62 0.96", "Ge 0.47 0.14 0.51", "Ge 3.85 0.91 0.53", "Se -3.06 -2.10 -0.75", "Se 0.75 -1.92 -0.97", "Ge -3.01 -2.78 1.70", "Ge -3.40 1.38 1.45", "Se 0.37 1.85 -1.39", "Ge 2.92 -0.85 -1.32", "Ge 0.71 -2.88 1.42", "Se 2.34 4.19 0.93", "Se -1.41 4.27 1.11", "Se -3.41 2.00 -1.02", "Ge 4.41 -3.09 1.04", "Se -5.42 -0.14 1.30", "Se 6.11 -0.28 0.74", "Ge -5.20 -0.80 -1.11", "Ge -1.48 3.61 -1.33"], "next_states_found": [{"higher_by_eV": {"HSE06": 0.12}, "net_spin_μB": 1, "structure": "One Ge lies 0.44 Å inwards and 0.51 Å sideways from a site of Se, with 4 Ge at 2.57, 2.61, 2.71 and 2.85 Å and 1 Se at 2.58 Å. One Ge lies 0.95 Å inwards and 1.06 Å sideways from a site of Ge, with 2 Se at 2.49 and 2.52 Å and 1 Ge at 2.61 Å. One Ge lies 1.07 Å inwards and 1.33 Å sideways from a site of Se, with 2 Se at 2.49 and 2.58 Å and 1 Ge at 2.61 Å. A site of Ge is empty, and around it Se–Se is 3.84 Å, against 3.80 Å in the perfect sheet. A site of Ge is empty, and around it Se–Se is 3.92 Å, against 3.79 Å in the perfect sheet. Of the host's atoms, these have drawn apart: Ge–Se from 2.57 to 3.40 Å. The sheet bends by 0.5 Å across the cell."}]}, {"charge": -2, "method": "HSE06", "net_spin_μB": 0, "structure": "One Ge lies 0.40 Å inwards and 0.57 Å sideways from a site of Se, with 3 Ge at 2.51 and 2.54 (×2) Å and 1 Se at 2.54 Å. One Ge lies 0.45 Å from the sheet's middle plane, in a hollow, with 1 Ge at 2.51 Å and 2 Se at 2.56 Å. One Ge lies 0.48 Å inwards and 1.20 Å sideways from a site of Ge, with 2 Se at 2.60 and 2.66 Å and 1 Ge at 2.69 Å. A site of Ge is empty, and around it Se–Se is 3.82 Å, against 3.80 Å in the perfect sheet. A site of Ge is empty. A site of Se is empty. Of the host's atoms, these have drawn apart: Ge–Se from 2.57 to 3.35 Å. The sheet bends by 0.4 Å across the cell.", "Bader_charges_e": ["Ge -0.06", "Ge +0.43", "Ge +0.35"], "one_electron_levels_in_the_gap_eV": {"HSE06": ["0.18: filled, 68% on Ge, 32% on Se", "0.31: filled, 61% on Ge, 39% on Se", "0.45: filled, 81% on Ge, 19% on Se"], "r²SCAN+rVV10 with spin–orbit coupling": ["0.27 (×2): filled", "0.33 (×2): filled", "0.53 (×2): filled"]}, "charge_correction_eV": 2.37, "nearest_atoms": ["Ge -3.01 -0.87 0.83", "Ge -0.63 -0.21 0.35", "Ge 2.53 0.18 0.56", "Se -4.21 -2.36 -0.84", "Se -0.40 -2.32 -1.08", "Ge -4.52 1.09 1.39", "Ge -4.13 -3.00 1.62", "Se -0.80 1.59 -1.48", "Se 3.08 1.76 -1.44", "Se 5.02 -0.75 0.75", "Ge 1.76 -1.12 -1.67", "Ge -0.40 -3.16 1.29", "Se 1.17 3.90 0.94", "Se -2.57 3.98 1.08", "Se 4.96 4.04 1.03", "Ge 3.21 -3.24 0.75", "Se -4.58 1.76 -1.07", "Se -6.56 -0.41 1.24", "Ge 6.76 1.10 1.04", "Ge -6.36 -1.08 -1.17", "Ge 5.27 -1.33 -1.66"]}], "lowest_neutral_shapes_of_the_search": [{"method": "r²SCAN+rVV10, roughly, in the small cell", "above_the_lowest_eV": 0.0, "net_spin_μB": 0, "structure": "One Ge lies 0.80 Å inwards and 1.03 Å sideways from a site of Se, with 2 Se at 2.46 and 2.49 Å and 2 Ge at 2.57 Å. One Ge lies 0.96 Å inwards and 0.91 Å sideways from a site of Ge, with 1 Ge at 2.50 Å and 2 Se at 2.50 Å. One Se lies 0.13 Å inwards and 1.17 Å sideways from a site of Se, with 3 Ge at 2.46, 2.51 and 2.62 Å. One Ge lies 1.04 Å inwards and 0.74 Å sideways from a site of Se, with 2 Se at 2.45 and 2.57 Å and 2 Ge at 2.47 and 2.50 Å. A site of Ge is empty. A site of Ge is empty. Of the host's atoms, these have drawn apart: Ge–Se from 2.56 to 3.44 Å. The sheet bends by 0.3 Å across the cell."}, {"method": "r²SCAN+rVV10, roughly, in the small cell", "above_the_lowest_eV": 0.07, "net_spin_μB": 0, "structure": "One Ge lies 0.47 Å inwards and 1.00 Å sideways from a site of Se, with 2 Se at 2.52 and 2.59 Å and 3 Ge at 2.66, 2.76 and 2.80 Å. One Ge lies 0.44 Å inwards and 1.21 Å sideways from a site of Ge, with 2 Se at 2.55 and 2.59 Å and 2 Ge at 2.78 and 2.85 Å. One Se lies 0.59 Å inwards and 1.06 Å sideways from a site of Se, with 4 Ge at 2.59 (×2), 2.61 and 2.75 Å. A site of Ge is empty. A site of Se is empty, and around it Ge–Ge is 3.09 Å, against 3.95 Å in the perfect sheet. The sheet bends by 0.2 Å across the cell."}, {"method": "r²SCAN+rVV10, roughly, in the small cell", "above_the_lowest_eV": 0.16, "net_spin_μB": 0, "structure": "One Ge lies 0.62 Å inwards and 0.94 Å sideways from a site of Se, with 2 Se at 2.52 and 2.58 Å and 3 Ge at 2.70, 2.75 and 2.81 Å. One Ge lies 0.23 Å outwards and 1.33 Å sideways from a site of Ge, with 2 Se at 2.55 and 2.58 Å and 1 Ge at 2.58 Å. One Ge lies 1.02 Å inwards and 0.98 Å sideways from a site of Ge, with 2 Se at 2.47 and 2.51 Å and 2 Ge at 2.58 Å. A site of Ge is empty, and around it Se–Se is 3.63 Å, against 3.77 Å in the perfect sheet. A site of Se is empty. The sheet bends by 0.3 Å across the cell."}, {"method": "r²SCAN+rVV10, roughly, in the small cell", "above_the_lowest_eV": 0.19, "net_spin_μB": 0, "structure": "One Ge lies 0.36 Å inwards and 0.88 Å sideways from a site of Se, with 2 Se at 2.54 Å and 2 Ge at 2.66 Å. One Ge lies 0.06 Å outwards and 1.13 Å sideways from a site of Ge, with 2 Se at 2.53 and 2.72 Å and 1 Ge at 2.59 Å. One Se lies 1.44 Å inwards and 1.26 Å sideways from a site of Se, with 3 Ge at 2.55 (×2) and 2.67 Å. One Ge lies 1.20 Å inwards and 0.99 Å sideways from a site of Ge, with 2 Se at 2.46 and 2.50 Å and 2 Ge at 2.56 and 2.59 Å. A site of Ge is empty. A site of Se is empty. The sheet bends by 0.3 Å across the cell."}], "the_same_neutral_atoms_as_another_defect": {"lower_by_eV": {"HSE06": 0.26, "r²SCAN+rVV10": 0.35}, "method": "HSE06", "net_spin_μB": 0, "structure": "One Ge lies 1.18 Å inwards and 0.36 Å sideways from a site of Ge, with 2 Se at 2.54 Å and 2 Ge at 2.59 and 2.64 Å. One Ge lies 0.62 Å beyond the sheet's outer plane of atoms, in a hollow, with 1 Se at 2.53 Å and 2 Ge at 2.59 Å. One Ge lies 1.05 Å outwards and 0.61 Å sideways from a site of Ge, with 3 Se at 2.52 (×2) and 2.56 Å. One Se lies 0.02 Å beyond the sheet's outer plane of atoms, in a hollow, with 3 Ge at 2.54 (×2) and 2.56 Å. One Ge lies 1.19 Å inwards and 0.37 Å sideways from a site of Ge, with 2 Se at 2.54 Å and 2 Ge at 2.59 and 2.64 Å. A site of Ge is empty. A site of Se is empty. A site of Se is empty. A site of Se is empty. The sheet bends by 0.5 Å across the cell."}, "run_times": ["r²SCAN+rVV10 single point in our DFT code (48 atoms): 20 s on 4 vCPUs (AMD EPYC).", "r²SCAN+rVV10 rough relaxations of the search, up to eight in turn, in our DFT code, 21 runs (46 atoms): 114 to 3,281 s each on 4 vCPUs (AMD EPYC, Intel Xeon).", "relaxations with a learned potential, and not DFT (46 atoms): 17 s on one shared H100.", "relaxations with the learned potential PET-MAD, and not DFT (46 atoms): 91 s on 16 vCPUs (Intel Xeon).", "r²SCAN+rVV10 single point in our DFT code, 7 runs (98 to 100 atoms): 39 to 149 s each on 16 vCPUs (AMD EPYC, Intel Xeon).", "r²SCAN+rVV10 relaxation in our DFT code, 16 runs (98 atoms): 97 to 759 s each on 16 vCPUs (AMD EPYC, AMD EPYC 9755, Intel Xeon).", "HSE06 single point in our DFT code (100 atoms): 10 s on one H200.", "HSE06 relaxation in our DFT code, 19 runs (98 atoms): 226 to 1,503 s each on 16 vCPUs (AMD EPYC, AMD EPYC 9755, Intel Xeon).", "HSE06 relaxation in our DFT code (98 atoms): 17 s on one H100.", "r²SCAN+rVV10 search for a lower electronic state in our DFT code, 8 runs (98 atoms): 140 to 305 s each on 16 vCPUs (AMD EPYC, Intel Xeon).", "HSE06 search for a lower electronic state in our DFT code (98 atoms): 2,388 s on 16 vCPUs (Intel Xeon).", "HSE06 search for a lower electronic state in our DFT code, 6 runs (98 atoms): 30 to 40 s each on one H100.", "screened hybrid single point in our DFT code (100 atoms): 30 s on one H200.", "screened hybrid single point with a search for a lower electronic state in our DFT code, 5 runs (98 atoms): 44 to 104 s each on one H100.", "rev-vdW-DF2 single point in our DFT code (100 atoms): 35 s on 16 vCPUs (AMD EPYC).", "rev-vdW-DF2 relaxation with a search for a lower electronic state in our DFT code, 5 runs (98 atoms): 99 to 256 s each on 16 vCPUs (AMD EPYC, Intel Xeon).", "r²SCAN+rVV10 spin–orbit single point in our DFT code (100 atoms): 13 s on one H200.", "r²SCAN+rVV10 spin–orbit single point with a search for a lower electronic state in our DFT code, 5 runs (98 atoms): 13 to 42 s each on one H100."]}